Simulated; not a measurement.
{"formula": "K2IrF6", "space_group": "P-3m1", "property": "electronic permittivity and Born charges", "method": {"name": "HSE06 perturbation theory, with the ions held, on the structure from r²SCAN, in its magnetic order and averaged over that order's domains", "program": "dft", "known_error": "In our tests of HSE06 on 15 magnetic insulators, beside four in which it gave no value or didn't finish, the electronic permittivity was typically 6% from the measured one, and no crystal's mean error was much over 10%, except in two compounds of Eu, whose values were 20 and 51% too high, but no tested crystal had a moment on a 4d or 5d metal."}, "notes": ["The indices and the reflectance, at normal incidence, hold well below the gap and above the vibrations, and the polarisability is by Clausius and Mossotti's relation. A single permittivity is a mean over directions, and the single index and the reflectance follow from the mean electronic permittivity. The principal indices are listed lowest first, and the birefringence is their spread.", "Tensors have x along a and y in the plane of a and b, and a Born tensor is that of the atom at its site's listed position, with a row for each direction of the field.", "The structure's stability wasn't tested in HSE06.", "The values leave out spin–orbit coupling.", "The remaining notes are on the crystal's structure and ground state.", "With spin–orbit coupling a gap in r²SCAN is usually too narrow, so it needn't be nearer the real one than the gap without.", "The magnetic orders were compared without spin–orbit coupling, which is strong on Ir, and can change which is lowest.", "r²SCAN can choose the wrong magnetic order, or give one to a crystal that really has none."], "caution": "Some of these results are doubtful; see the notes after them.", "values": {"electronic_permittivity": 2.28, "refractive_index": 1.51, "principal_refractive_indices": [1.488, 1.519, 1.519], "birefringence": 0.032, "reflectance_below_the_gap": 0.041, "electronic_polarisability_Å3_per_formula_unit": 9.41, "electronic_permittivity_tensor": [[2.31, 0, 0], [0, 2.31, 0], [0, 0, 2.21]], "born_charges_e": [{"site": "K", "mean": 1.27, "tensor": [[1.29, 0, 0], [0, 1.29, 0], [0, 0, 1.22]]}, {"site": "Ir", "mean": 3.21, "tensor": [[3.29, 0, 0], [0, 3.29, 0], [0, 0, 3.05]]}, {"site": "F", "mean": -0.96, "tensor": [[-1.2, 0.38, 0.43], [0.38, -0.76, -0.25], [0.45, -0.26, -0.92]]}]}, "structure": {"cell": {"a": 5.766, "c": 4.583}, "sites": [["K", "2d", "1/3", "2/3", 0.2863], ["Ir", "1a", 0, 0, 0], ["F", "6i", 0.1637, 0.8363, 0.7693]], "relaxed_in": "r²SCAN", "starting_structure": "a measured one from the Crystallography Open Database"}, "ground_state": {"method": "r²SCAN", "program": "dft", "energy_above_hull_meV_per_atom": 0, "magnetic_order": "antiferromagnetic"}, "notes_on_the_results": {"notes": ["Where the gap without exact exchange is narrow or closed, as it is here, HSE06's electronic permittivity can be far off.", "The remaining notes are on the crystal's structure and ground state.", "Learned potentials relaxed some other structures of this formula and put them higher, and DFT didn't calculate them, so one may still be lower.", "Without a U, the gap in r²SCAN of a compound with moments on an open d shell can be several times too narrow.", "Spin–orbit coupling takes the ground state's largest spin moment from 0.52 to 0.26 μB."]}, "run_times": {"this_property": ["HSE06 single point (18 atoms, 36 k-points, spin-polarised): 33 s on 16 vCPUs (AMD EPYC).", "HSE06 DFPT permittivity and Born charges with their ground state (18 atoms, 36 k-points, further k-points of its own for the field's response, spin-polarised): 4.2 min on 32 vCPUs (AMD EPYC).", "Together these used 2.4 vCPU-hours."]}}